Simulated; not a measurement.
{"formula": "Ra2BiF8", "space_group": "Imm2", "property": "electric field gradients and quadrupole couplings", "method": {"name": "r²SCAN", "program": "dft", "known_error": "In our tests on 74 crystals, none a known magnet or with a U, 83 quadrupole couplings lay typically 10% from the measured ones, but small ones can be far off, and in four salts with nearly degenerate d orbitals Fe's Mössbauer splittings were mostly 1.6 to 3 times too large."}, "notes": ["The gradients are for atoms at rest. Vzz is the tensor's principal value of largest size. A coupling is the size of eQVzz/h, for the isotope's tabulated quadrupole moment Q (Stone, IAEA, INDC(NDS)-0833, 2021, and for Bi arXiv:2503.19488). A site's number counts its element's sites in the structure's order. The gradients are calculated with harder PAW data than usual, which can change the gradients at elements other than Bi by about a tenth.", "Spin–orbit coupling is left out, which can move the gradients at and beside Bi. In our tests it moved some heavy elements' by next to nothing, and Bi's in Bi₂Se₃ by over half.", "The gradients are those of the magnetic state, whose order, uneven filling of the orbitals or slight distortion can give a site a gradient or an asymmetry that the structure's symmetry forbids. Where it makes a site's atoms differ, the largest is given. An NQR line leaves out the hyperfine field of that order, which would split it.", "The remaining notes are on the crystal's structure and ground state.", "Nearly all the compounds of Ra from which the hull is built are copies of like elements' compounds, so a missing competing phase is likelier than usual.", "r²SCAN can choose the wrong magnetic order, or give one to a crystal that really has none."], "caution": "Some of these results are doubtful; see the notes after them.", "values": {"sites": {"Ra": {"Vzz_1e21_V_per_m2": -8.52, "asymmetry": 0.82}, "Bi": {"Vzz_1e21_V_per_m2": -15.6, "asymmetry": 0.62, "Vzz_axis": "along a", "isotope": "209Bi", "quadrupole_coupling_size_MHz": 159, "highest_NQR_line_MHz": 25.6}, "F1": {"Vzz_1e21_V_per_m2": 11.3, "asymmetry": 0.1}, "F2": {"Vzz_1e21_V_per_m2": -1.45, "asymmetry": 0.22}, "F3": {"Vzz_1e21_V_per_m2": 11.6, "asymmetry": 0.08}}}, "structure": {"cell": {"a": 5.725, "b": 13.393, "c": 4.696}, "sites": [["Ra", "4d", 0, 0.3192, 0], ["Bi", "2a", 0, 0, 0.1277], ["F", "4c", 0.2357, 0, 0.4795], ["F", "4d", 0, 0.2057, 0.483], ["F", "8e", 0.2586, 0.3838, 0.4986]], "relaxed_in": "r²SCAN", "starting_structure": "a guess, made by putting other elements into another crystal's structure, with its cell estimated from like compounds, by learned potentials and a fit to DFT's volumes"}, "ground_state": {"method": "r²SCAN", "program": "dft", "energy_above_hull_meV_per_atom": 13, "magnetic_order": "ferromagnetic", "kind_of_order_is_decided_in_this_method": false}, "notes_on_the_results": {"notes": ["By Löwdin's projections, Bi's p orbital along the axis of Vzz holds 0.45 electrons, and the two across it 0.42 each on average. These counts move charge from anions to cations, so they compare only between sites with like neighbours, and to about 0.03 electron. In our tests an imbalance of under 0.2 electron followed the gradient poorly.", "Where the asymmetry is near 1, Vzz's sign and axis say little.", "The remaining notes are on the crystal's structure and ground state.", "The magnetic order is undecided, since a rougher run with opposed spins, which are slight within the atomic spheres, ended near or below parallel spins and wasn't followed up.", "In r²SCAN, a gap as narrow as this crystal's is often half the real one, or less.", "By the formula's charges, its Bi has a partly filled s shell, so in the real crystal those ions may split into two valences, and have no moments. In our tests the lowest forms of BaBiO₃, SrBiO₃ and BiO₂ had two Bi sites and no moments."]}, "run_times": {"this_property": ["r²SCAN single point with electric field gradients (11 atoms, 240 k-points, spin-polarised, 800 eV cutoff): 3.9 min on 4 vCPUs (Intel Xeon).", "r²SCAN single point (11 atoms, 240 k-points, spin-polarised): 2.4 min on 4 vCPUs (Intel Xeon).", "Together these used 25 vCPU-minutes."]}}